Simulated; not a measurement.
{"formula": "CdSnGeAsP", "space_group": "P1", "property": "lattice thermal conductivity", "of": {"temperature_K": 600}, "method": {"name": "the phonons' Boltzmann equation with three-phonon, four-phonon and isotope scattering but none by electrons, and wave-like tunnelling between branches, on forces from r²SCAN", "program": "The DFT code, phono3py 4.13 and FourPhonon 1.3, with our own scripts for the force constants", "known_error": "In our test of r²SCAN near 300 K on 7 crystals with such strongly damped phonons, it was typically a factor of 1.4 from the measured value, and mostly too low. None of those was a metal or a magnet, or held hydrogen."}, "notes": ["Sn and Ge are ordered here on sites with like surroundings, over which a real sample may mix them at random. The conductivity is the ordered model's. Scattering by disorder is left out, so the disordered alloy's may be several times lower, above all where it mixes unlike masses.", "The conductivity is a mean over directions, for the perfect lattice as it is at 0 K, whether or not that survives to this temperature.", "The force constants were fitted to the forces in 238 randomly displaced supercells, without the long-range forces of Born charges, which need a gap.", "In r²SCAN the crystal has no gap, or one of under 0.1 eV. Heat that electrons carry, which is most of a good metal's, is left out, and so is their scattering of phonons. In our test, InAs, InSb and black phosphorus, whose calculated gaps are under 0.1 eV, came within 13% of their measured conductivities. Cu, TiC and θ-TaN came within 15% of the lattice's part in published calculations that have that scattering, but W was 4 times as high. Al was about 2 to 3.5 times as high as published even without it. TiN, HfN, TaC and NbC, which were checked for their high values, were 4 to 9 times as high as published lattice parts.", "The strongest bonds set the cubic forces' share, which says little of a loosely held atom.", "The carriers' medians are weighted by the heat that each mode carries, and that of the free path needn't be the product of the other two. These medians follow whichever modes still carry the heat, so more scattering can raise them.", "Branches are counted from the lowest at each wavevector.", "The phonons' mesh has 2,717 wavevectors, and a listed mode's share of the heat is that of all its equivalent wavevectors together. The modes nearest Γ also stand for the longer waves that the mesh misses, so their shares, and those of the lowest frequencies, depend on the mesh. The four-phonon rates are sampled at random, so the lifetime and share of a mode that is scattered mostly that way can be far off.", "Tunnelling between branches is in the conductivity, and is left out of the shares of the heat and of the medians.", "The grains' walls are taken to scatter every phonon. The values by axis within one grain have the bulk crystal's tunnelling.", "The heat capacity and the diffusivity too are the vibrations' alone.", "The supercells' electrons are smeared by 0.2 eV, which weakens any anomaly that comes from the Fermi surface.", "Wavevectors q are in the reciprocal axes of the conventional cell.", "The values leave out spin–orbit coupling."], "caution": "Some of these results are doubtful; see the notes after them.", "structure": {"cell": {"a": 3.906, "b": 5.083, "c": 6.59, "alpha": 112.63, "beta": 90.16, "gamma": 91.12}, "sites": [["Cd", "1a", 0, 0, 0], ["Sn", "1a", 0.7587, 0.5155, 0.3243], ["Ge", "1a", 0.255, 0.2262, 0.7184], ["As", "1a", 0.2666, 0.8696, 0.3354], ["P", "1a", 0.7656, 0.5148, 0.7161]], "relaxed_in": "r²SCAN", "starting_structure": "a calculated one from the Alexandria database"}, "values": {"conductivity_W_per_m_K": 1.4, "conductivity_by_axis_W_per_m_K": {"a": 1.7, "b": 1.5, "c": 1.1}, "principal_conductivities_W_per_m_K": [1.1, 1.5, 1.7], "isotopically_pure_conductivity_W_per_m_K": 1.4, "conductivity_in_100_nm_grains_W_per_m_K": 1.0, "conductivity_by_axis_within_one_100_nm_grain_W_per_m_K": {"a": 1.2, "b": 1.1, "c": 0.82}, "frequency_below_which_heat_is_carried_in_100_nm_grains_cm-1": {"50%": 51, "90%": 101}, "percent_of_heat_by_the_lowest_three_branches_in_100_nm_grains": 62, "lattice_thermal_diffusivity_mm2_per_s": 0.84, "isochoric_heat_capacity_MJ_per_m3_K": 1.69, "heat_carriers": {"median_free_path_nm": 15, "median_speed_km_per_s": 1.9, "median_lifetime_ps": 7.6, "percent_of_heat_capacity_that_carries_half_the_heat": 0.85}, "frequency_below_which_heat_is_carried_cm-1": {"50%": 37, "90%": 86}, "percent_of_heat_by_frequency_cm-1": {"0 to 20": 28, "20 to 40": 24, "40 to 60": 21, "60 to 80": 13, "80 to 100": 5, "100 to 120": 3, "over 120": 5}, "percent_of_heat_by_branch": {"1": 24, "2": 31, "3": 16, "4": 13, "5": 5, "6": 4, "7 to 15": 6}, "modes_that_carry_the_most_heat": [{"branch": 1, "at": "q = (1/19, 0, 0)", "equivalent_wavevectors": 2, "frequency_cm-1": 8, "speed_km_per_s": 2.3, "lifetime_ps": 260, "percent_of_heat": 4.3}, {"branch": 1, "at": "q = (0, 1/13, 0)", "equivalent_wavevectors": 2, "frequency_cm-1": 11, "speed_km_per_s": 2.5, "lifetime_ps": 140, "percent_of_heat": 3.2}, {"branch": 2, "at": "q = (1/19, 0, 0)", "equivalent_wavevectors": 2, "frequency_cm-1": 12, "speed_km_per_s": 2.5, "lifetime_ps": 110, "percent_of_heat": 2.1}, {"branch": 1, "at": "q = (0, 0, 1/11)", "equivalent_wavevectors": 2, "frequency_cm-1": 10, "speed_km_per_s": 2.0, "lifetime_ps": 130, "percent_of_heat": 1.8}, {"branch": 3, "at": "q = (1/19, 0, 0)", "equivalent_wavevectors": 2, "frequency_cm-1": 18, "speed_km_per_s": 3.9, "lifetime_ps": 38, "percent_of_heat": 1.8}, {"branch": 3, "at": "q = (0, 0, 1/11)", "equivalent_wavevectors": 2, "frequency_cm-1": 21, "speed_km_per_s": 4.1, "lifetime_ps": 27, "percent_of_heat": 1.6}, {"branch": 1, "at": "q = (0, 1/13, −1/11)", "equivalent_wavevectors": 2, "frequency_cm-1": 12, "speed_km_per_s": 2.3, "lifetime_ps": 82, "percent_of_heat": 1.6}, {"branch": 3, "at": "q = (0, 1/13, 0)", "equivalent_wavevectors": 2, "frequency_cm-1": 23, "speed_km_per_s": 4.1, "lifetime_ps": 22, "percent_of_heat": 1.4}], "heat_capacity_weighted_anharmonic_linewidth_percent_of_frequency": 4.3, "that_linewidth_without_four_phonon_scattering_percent": 2.9, "cubic_forces_at_classical_thermal_displacements_percent_of_harmonic": 26, "four_phonon_percent_of_heat_carrying_phonons_scattering": 24, "tunnelling_percent_of_conductivity": 7}, "ground_state": {"method": "r²SCAN", "program": "dft", "energy_above_hull_meV_per_atom": 99, "magnetic_order": "none"}, "notes_on_the_results": {"notes": ["The direction of the lowest principal value lies 4° from the normal to a and b.", "The conductivity would be 33% higher without four-phonon scattering, and 1% lower in the relaxation-time approximation.", "Our own correction for the longest sound waves, which phono3py's mesh samples poorly, gives 12% of the conductivity.", "Tunnelling isn't calculated again for the mean values without four-phonon scattering, with one isotope of each element and in grains, but is held at 0.10 W/(m K).", "By the fitted force constants, the lowest optical mode at Γ is 39 cm⁻¹, moving the atoms mostly along a, with 67% of its kinetic energy on Cd and 15% on Sn; and the lowest mode of the waves that double the cell, at q = (0, 0, 1/2), is 27 cm⁻¹, moving the atoms mostly along a, with 88% of its kinetic energy on Cd. Under 40 cm⁻¹ the fit can be off by tens of cm⁻¹, and can hide a weak instability.", "At 600 K its phonons are strongly damped. Heat then also shifts their frequencies, which is left out, and can change the value by a third or more.", "A separate calculation of its harmonic spectrum, by frozen waves, found no imaginary mode at its own wavevectors.", "The remaining notes are on the crystal's structure and ground state.", "The ground state's bands, in r²SCAN, touch or overlap only slightly, and that functional can close a real gap."]}, "run_times": {"this_property": ["Drawing of randomly displaced supercells: 1 s on 4 vCPUs (Intel Xeon).", "r²SCAN single point, 242 runs: from 9 s (20 atoms, 32 k-points) to 64 s (30 atoms, 80 k-points) on 16 vCPUs (AMD EPYC), summing to 78 min.", "phono3py and FourPhonon, phonon Boltzmann transport with three-phonon scattering and randomly sampled four-phonon processes, after a fit of force constants to given forces (5 atoms, 2,717 three-phonon q-points): 11 min on 16 vCPUs (Intel Xeon).", "Together these used 24 vCPU-hours."]}}